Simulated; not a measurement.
{"formula": "YB3O6", "space_group": "Ibam", "property": "point defect", "of": {"defect": "interstitial H"}, "method": {"name": "DD-RSH-CAM supercell at one k-point, with the atoms held where r²SCAN left them after a search in PBEsol, and corrected for its size", "program": "VASP 6.6.1, with our DFT code for the band gap and the permittivities, and pydefect 0.10.1 for the correction", "known_error": "Hydrogen's levels were 0.13 eV from measured ones on average in eight semiconductors, though in wide gaps it came out deep where a shallow state is also seen."}, "notes": ["Charges from +1 to −3 were calculated, in a supercell of 80 atoms whose images lie 9.8 Å apart. There, at one mean-value k-point, away from Γ, VASP relaxed 17 defect structures with PBEsol, and then, with r²SCAN, the best at each charge that the defect held. A relaxation stops, often at its first step in the second functional, once it is predicted to gain under 4 meV more in the first or 8 meV in the second, and that gain is counted. One that runs out of steps may have up to 50 meV left. The size correction (after Kumagai and Oba) uses a static permittivity of 7.4 to 8.9 by axis.", "The study in r²SCAN has these doubts. A charge more negative than −1 would be unusual for this defect, and isn't counted. Its last electrons may be trapped on the host's atoms beside it. Whether a charge more negative than −1 is stable isn't known, since that turns on an energy that this method can't give. The hybrid ran only on its structures, so a level beside a charge of −3 isn't settled here either.", "Only its likeliest places were calculated, so a lower one may have been missed. Only the nearest neighbours are listed, so longer bonds may be left out.", "In our tests on nine oxides of Zn, Cd or main-group metals, DD-RSH-CAM's gap was always wider than the measured one, by 0.7 eV on average. So this gap may be too wide, and levels may lie nearer one edge or both than is given.", "The remaining notes are on the crystal's structure and ground state.", "The gap in r²SCAN is typically 20 to 30% too narrow, by our tests."], "caution": "Some of these results are doubtful; see the notes after them.", "structure": {"cell": {"a": 6.062, "b": 8.327, "c": 7.759}, "sites": [["Y", "4a", 0, 0, 0.25], ["B", "4b", 0.5, 0, 0.25], ["B", "8j", 0.1199, 0.3142, 0], ["O", "8j", 0.0664, 0.1588, 0], ["O", "16k", 0.1529, 0.3997, 0.1519]], "relaxed_in": "r²SCAN", "starting_structure": "a calculated one from the Materials Project"}, "values": {"host_band_gap_eV": 9.14, "stable_charges": [1, -1], "further_charges_may_be_stable": true, "transition_levels": [{"charges": "+1/-1", "above_valence_band_eV": 5.25, "below_conduction_band_eV": 3.88}]}, "ground_state": {"method": "r²SCAN", "program": "our DFT code", "energy_above_hull_meV_per_atom": 0, "magnetic_order": "none"}, "notes_on_the_results": {"notes": ["VASP then ran DD-RSH-CAM on five of the defect's structures and on the perfect cell, with the atoms held. Those are the states that were stable in r²SCAN or might become so, and the hybrid hasn't tested any other charge. The valence-band top is the perfect cell's highest level, moved by r²SCAN's step from its k-point to the true top, and the gap of 9.1 eV is DD-RSH-CAM's by our DFT code. DD-RSH-CAM's share of exact exchange falls from 100% at short range to 33% at long range, which is the inverse of the crystal's electronic permittivity, and is half way between at 0.3 Å.", "As the Fermi level rises through the gap, the defect's charge seems to go from +1 to −1, then −3. (+1/−1) lies 5.25 eV above the valence-band top and 3.88 eV below the conduction-band bottom. It takes more than one electron at once (negative U), and there the charge 0 lies 1.59 eV higher. (−1/−3) isn't settled, and came out 7.82 eV above the valence-band top and 1.31 eV below the conduction-band bottom. It takes more than one electron at once (negative U), and there the charge −2 lies 0.74 eV higher.", "Counting from the valence-band top, the study from r²SCAN's energies, in HSE06's gap of 6.9 eV, has (+1/−1) at 3.52 eV; (−1/−3) at 5.94 eV. That puts (+1/−1) 3.41 eV and (−1/−3) 0.99 eV below HSE06's conduction-band bottom. Not all of that study's levels are settled.", "At a charge of +1, it has 1 O at 0.98 Å. At a charge of −1, it has 1 B at 1.24 Å, and one O atom has moved 0.7 Å away from it. At a charge of −3, it has 1 B at 1.26 Å, and one O atom has moved 0.8 Å away from it.", "At a charge of −3, DD-RSH-CAM leaves a force of 0.7 eV/Å, net of any in the perfect cell, on an atom, so that state might gain up to some tenths of an eV by relaxing.", "Another form of this crystal is 1 meV per atom lower, so this one may be unstable to a distortion that this supercell can't hold.", "The remaining notes are on the crystal's structure and ground state.", "The crystal's relaxation began in space group C2/c with 20 atoms in the primitive cell, and ended within 0.03 Å of the higher symmetry of space group Ibam."]}, "run_times": {"this_property": ["Our DFT code, r²SCAN DFPT permittivity and Born charges with their ground state (20 atoms, 45 k-points, further k-points of its own for the field's response): 10 s on 16 vCPUs (AMD EPYC).", "Our DFT code, RPA@r²SCAN dielectric matrix at one q-point with its ground state (20 atoms, 3 k-points, 817 empty bands, 150 eV screening cutoff): 18 s on 16 vCPUs (Intel Xeon).", "Our DFT code, DD-RSH-CAM single point (20 atoms, 3×3×3 k-mesh): 24 s on 16 vCPUs (Intel Xeon).", "Our DFT code, DD-RSH-CAM's screened stand-in single point with band energies (20 atoms, 3×3×3 k-mesh, bands at 1 k-point): 52 s on 16 vCPUs (Intel Xeon).", "Our DFT code, r²SCAN single point (20 atoms, 45 k-points): 13 s on 4 vCPUs (Intel Xeon).", "Our DFT code, r²SCAN single point (20 atoms, 6×6×6 k-mesh): 7 s on 16 vCPUs (AMD EPYC).", "Our DFT code, HSE06 single point with band energies (20 atoms, 3×3×3 k-mesh, bands at 1 k-point): 21 s on 16 vCPUs (AMD EPYC).", "Our DFT code, r²SCAN single point with band energies (20 atoms, 100 k-points, bands at 4 k-points): 10 s on 4 vCPUs (Intel Xeon).", "Our DFT code, r²SCAN DFPT Γ-point phonons, permittivity and Born charges with their ground state (20 atoms, 45 k-points, further k-points of its own for the field's response): 19 s on 16 vCPUs (AMD EPYC).", "pydefect, finite-size charge corrections, 23 runs: 2 to 3 s each on 4 vCPUs, summing to 55 s.", "Its runs, timed or not, include those on the perfect crystal, and the semilocal search for the defect's structures."]}}